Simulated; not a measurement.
{"material": "amorphous Co₅₇Ni₂₇Y₁₆", "nominal_atomic_percent": {"Co": 57.0, "Ni": 27.0, "Y": 16.0}, "how_its_cells_were_made": "The learned potential PET-OMat-S 1.0 cooled 4 melts of about 100 atoms (starting temperature 1700 to 2000 K) at 13 to 16 K/ps, with its pressure corrected to DFT's, to 45% of their starting temperature, and then to 300 K in a few ps. VASP, in r²SCAN at one k-point, with collinear spin from a ferromagnetic start, then relaxed each glass's atoms and volume at 0 K. So fast a quench leaves more disorder than a real glass has, and the composition may really crystallise or unmix.", "cell": "Number 3 of 4. One cell's values scatter about the glass's.", "atoms_in_the_cell": {"Co": 56, "Ni": 27, "Y": 16}, "structure": {"method": "A learned potential's quench, relaxed in r²SCAN by VASP.", "cubic_cell_side_angstrom": 11.056, "positions_angstrom": {"Co": [[6.21, 3.53, 10.46], [6.74, 3.25, 8.0], [9.88, 6.62, 2.81], [0.94, 7.19, 4.41], [0.17, 3.77, 6.58], [9.23, 9.74, 4.98], [4.9, 2.64, 6.33], [4.53, 5.31, 10.55], [8.57, 3.69, 9.78], [2.81, 8.99, 0.06], [5.85, 9.57, 8.55], [3.86, 9.98, 7.32], [6.0, 5.57, 8.72], [4.97, 10.34, 3.36], [2.77, 0.61, 0.47], [7.62, 6.63, 1.64], [5.43, 1.36, 8.91], [2.13, 4.14, 9.32], [4.93, 7.61, 7.54], [1.12, 9.17, 7.78], [8.12, 9.92, 8.77], [9.02, 0.19, 10.56], [5.96, 1.71, 4.16], [7.46, 5.69, 10.47], [7.21, 3.0, 5.67], [4.57, 10.43, 1.04], [2.6, 8.26, 6.09], [0.08, 7.25, 0.86], [6.29, 0.64, 2.04], [7.56, 1.84, 0.47], [3.02, 8.36, 8.86], [4.09, 10.61, 9.74], [10.75, 3.96, 8.87], [3.02, 1.88, 9.61], [9.53, 3.15, 5.12], [0.58, 5.37, 10.5], [10.55, 2.03, 3.3], [4.07, 8.51, 2.12], [9.02, 2.73, 7.44], [2.5, 6.6, 10.68], [0.67, 8.08, 9.84], [8.0, 2.54, 3.09], [5.34, 6.78, 5.14], [9.71, 4.15, 2.82], [7.78, 1.48, 9.19], [4.47, 3.58, 8.68], [5.13, 1.5, 0.13], [5.81, 5.25, 1.4], [3.45, 1.24, 7.45], [10.97, 11.04, 4.21], [0.29, 9.0, 5.65], [3.62, 5.91, 8.52], [9.61, 5.51, 0.78], [5.71, 7.19, 2.95], [9.64, 6.23, 9.58], [10.54, 5.21, 4.76]], "Ni": [[1.75, 5.04, 5.18], [1.49, 1.48, 2.26], [10.49, 10.03, 9.28], [7.89, 4.04, 1.19], [7.54, 7.48, 8.78], [7.03, 10.25, 4.2], [6.64, 10.68, 10.71], [1.9, 10.84, 6.27], [5.72, 4.94, 6.5], [8.6, 1.0, 4.8], [3.26, 7.08, 3.96], [1.27, 2.17, 8.02], [9.68, 7.36, 5.16], [3.73, 6.21, 1.67], [3.98, 1.35, 2.61], [3.49, 6.07, 6.21], [4.74, 9.1, 5.29], [8.17, 8.19, 3.38], [10.67, 8.79, 3.12], [4.14, 0.53, 5.24], [1.83, 7.8, 2.14], [9.75, 8.3, 7.76], [6.58, 9.16, 1.86], [5.88, 2.97, 1.97], [10.36, 1.53, 9.23], [2.81, 3.91, 7.01], [1.74, 10.97, 9.15]], "Y": [[7.3, 8.25, 6.18], [10.63, 2.65, 0.49], [8.8, 8.43, 0.02], [1.22, 5.1, 2.47], [6.64, 0.39, 6.65], [2.33, 9.98, 3.67], [5.39, 7.87, 10.7], [10.31, 0.34, 6.93], [4.35, 4.32, 4.02], [1.84, 2.19, 4.95], [0.52, 10.28, 0.75], [3.26, 3.41, 0.78], [8.84, 10.93, 2.32], [0.88, 6.4, 7.54], [7.54, 5.25, 4.0], [8.63, 5.35, 7.15]]}}, "density": {"method": "The volume that VASP's r²SCAN gave after the learned potential's quench.", "known_error": "Against 31 measured amorphous metals it was 3% high on average, and its root-mean-square error in a change was 9%.", "g_per_cm3": 7.75}}